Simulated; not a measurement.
{"formula": "Ba2AuSn", "space_group": "P4/mmm", "property": "Mössbauer parameters", "of": {"nucleus": "119Sn"}, "method": {"name": "r²SCAN", "program": "dft", "known_error": "In our tests its isomer shifts missed 27 measured ones by 0.12 mm/s on average, and its splittings were typically a quarter off, and too large for tin(II)."}, "notes": ["The parameters are for atoms at rest. Velocities are for the γ ray of 23.87 keV. The splitting has the sign of eQVzz, for the excited level's tabulated quadrupole moment Q of −132 mb (Stone, IAEA, INDC(NDS)-0833, 2021).", "The isomer shift is against CaSnO₃ or SnO₂, from the density at the nucleus by a straight line that is fitted to the measured shifts of 27 sites. How well it ranks similar crystals hasn't been tested.", "Spin–orbit coupling is left out, which can move the gradients at and beside Au and Sn. In our tests it moved some heavy elements' by next to nothing, and Bi's in Bi₂Se₃ by over half."], "structure": {"cell": {"a": 4.005, "c": 8.66}, "sites": [["Ba", "2g", 0, 0, 0.2368], ["Au", "1c", 0.5, 0.5, 0], ["Sn", "1d", 0.5, 0.5, 0.5]], "relaxed_in": "r²SCAN", "starting_structure": "a calculated one from the Alexandria database"}, "values": {"sites": {"Sn": {"isomer_shift_mm_per_s": 2.28, "quadrupole_splitting_mm_per_s": 1.87, "Vzz_1e21_V_per_m2": -22.6, "asymmetry": 0, "Vzz_axis": "along c"}}}, "ground_state": {"method": "r²SCAN", "program": "dft", "energy_above_hull_meV_per_atom": 82, "magnetic_order": "none"}, "notes_on_the_results": {"notes": ["By Löwdin's projections, Sn's valence shell holds 1.46 s and 2.78 p electrons, of which the p orbital along the axis of Vzz holds 1.11 electrons, and the two across it 0.83 each on average. These counts move charge from anions to cations, so they compare only between sites with like neighbours, and to about 0.03 electron. In our tests such counts followed large changes of a gradient, but not always those of about 10%. In a few test crystals an s electron was worth about +3.6 mm/s of shift, and a p electron −0.4."]}, "run_times": {"this_property": ["r²SCAN single point with electric field gradients (4 atoms, 7,056 k-points): 13 s on 16 vCPUs (AMD EPYC).", "r²SCAN single point with electric field gradients (4 atoms, 2,800 k-points): 26 s on 4 vCPUs (AMD EPYC).", "r²SCAN single point (4 atoms, 1,568 k-points): 24 s on 4 vCPUs (AMD EPYC).", "Together these used 6.8 vCPU-minutes."]}}